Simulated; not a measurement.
{"what": "The passage of one Cs atom through graphene with a divacancy rebuilt as three pentagons and three heptagons.", "series": ["Metals through graphene with a divacancy rebuilt as three pentagons and three heptagons (the metal changes)", "Cs through openings in graphene (the opening changes)"], "method": "Plane-wave PAW DFT in our DFT code, with a smooth cutoff about 390 eV, Gaussian smearing of 0.05 eV, a dipole correction and a search for lower electronic states at each minimum and top. Structures, and every value that names no other method, are from r²SCAN+rVV10 on a shifted 2×2 k-mesh, at its own lattice constant. The values of HSE06+rVV10, rev-vdW-DF2, RPBE are single points at those structures, and not their own minima or saddles. HSE06's rVV10 has our DFT code's own fitted damping. RPBE has no dispersion. Each value under energies includes the change that r²SCAN+rVV10 gave on a shifted 4×4 k-mesh. The periodic cell is neutral, with one guest, and the sheet free-standing, with no substrate, metal film or field. Energies are static, with no zero-point or thermal terms, and with collinear spin and no spin–orbit coupling.", "search": "The learned potential PET-MAD-S 1.6 proposed the structures: it dropped the atom on up to ten spots of each face (or of one, where they're alike) and put it at 16 random places in the sheet, all within 2.3 Å of the defect's middle, and relaxed 9 ways through, of which 3 had their minima relaxed in DFT. The minima and tops given here were then relaxed in r²SCAN+rVV10, with every atom free and the cell fixed, the tops by a climbing elastic band. The atom was also dropped into the widest channel in r²SCAN+rVV10 itself. The path is the lowest over all those hops, which may be joined through copies by symmetry. Hops that looked far lower than the highest weren't climbed. No path was tried on which the atom stays behind in place of one of the sheet's, so a lower route may exist.", "lab_check": "The barriers are unchecked, as we found no measured one for a metal's passage through a known opening. Against related measurements, mostly on supported sheets or bulk crystals, r²SCAN+rVV10 missed two of our marks. Taking a top under the free atom's energy plus 0.3 eV as passable, it gave 4 of 5 reported outcomes (3 of them inferred with DFT's help), but not the only one that was blocked, Au at bilayer silica. For K on graphene it gave a binding 46% (0.46 eV) stronger, and a height just over 7% lower, than those on graphite, against marks of 25% and 7%. It met our marks on 6 bond lengths in graphene's holes (1.2% off on average; 4 are EXAFS fits of N-doped carbon powders) and on adatoms' sites and magnetism (5 of 6 right, but not Co's site).", "known_errors": "The search can miss a lower path or minimum. A second one, with other random starts and twice the effort, moved 5 of 58 random cases' barriers by over 0.1 eV: one down by 0.4 eV (53%), and four up by 8 to 14%. Another learned potential led DFT to a barrier over 0.1 eV lower in 2 of 27 (by 4 to 5%), and to such a deeper minimum in 1 of 28 (by 7% of its binding). Cells about twice as large moved 10 barriers by 0.05 eV on average (1.5% of their mean, but 45% of the smallest), and their binding energies by up to 7%, though the cases that depend most on the k-mesh weren't among them. In 4 cases VASP, on the same structures, differed by up to 0.02 eV in the barrier (at most 8%) and up to 0.13 eV in the binding energy (29% of that one).", "definitions": "A minimum counts if the guest has pulled none of the sheet's atoms from its place and lies within 3.1 Å of the defect's axis, or else only where no other was found. A landing is the lowest such one that an atom dropped from that side relaxed into, which can lie within the sheet, or at which the proposed paths stopped at over 0.5 Å from the middle on that side, if the way from there has the same top. A barrier is the path's top over that landing, so it leaves out the energy to get away again afterwards. The binding energy is the free atom's and the empty sheet's, less that of the deepest minimum that counts, which needn't lie on the path. A height is over the sheet's middle plane, as that lies about the atom. The solid metal is bcc Cs.", "empty_sheet": {"cell": "C70", "unstrained_lattice_constant_A": 2.455, "faces_are_alike": true, "widest_straight_channel_radius_to_the_nuclei_A": 1.59, "buckling_A": 0.01, "cell_moment_muB": {"r²SCAN+rVV10": 0.0, "HSE06+rVV10": 0.0, "rev-vdW-DF2": 0.0, "RPBE": 0.0}, "about_the_moments": "On the finer k-mesh r²SCAN+rVV10 gives the cell 0.72 μB, so these moments, and the splitting of any levels, come partly from the coarser one.", "work_function_of_the_upper_face_eV": 4.74, "about": "This is the lowest form that was found from starts near the plain cut. One whose atoms have hopped to other sites could be lower."}, "free_atom_moment_muB": {"r²SCAN+rVV10": 1.0, "HSE06+rVV10": 1.0, "rev-vdW-DF2": 1.0, "RPBE": 1.0}, "energies": {"barrier_from_above_eV": {"r²SCAN+rVV10": 14.39, "HSE06+rVV10": 14.58, "rev-vdW-DF2": 14.0, "RPBE": 14.11}, "binding_energy_eV": {"r²SCAN+rVV10": 2.91, "HSE06+rVV10": 2.96, "rev-vdW-DF2": 2.61, "RPBE": 2.17}, "top_over_the_free_atom_eV": {"r²SCAN+rVV10": 11.48, "HSE06+rVV10": 11.62, "rev-vdW-DF2": 11.39, "RPBE": 11.94}, "deepest_minimum_over_the_solid_metal_eV": {"r²SCAN+rVV10": -2.13}, "top_over_the_solid_metal_eV": {"r²SCAN+rVV10": 12.26}, "deepest_minimum_over_an_adatom_on_the_perfect_sheet_eV": {"r²SCAN+rVV10": -1.16, "HSE06+rVV10": -1.31, "rev-vdW-DF2": -1.08, "RPBE": -1.07}, "top_over_an_adatom_on_the_perfect_sheet_eV": {"r²SCAN+rVV10": 13.23, "HSE06+rVV10": 13.28, "rev-vdW-DF2": 12.92, "RPBE": 13.04}}, "agreement": {"barrier_from_above": "The 4 functionals span 0.58 eV (4% of r²SCAN+rVV10's value), and agree on the sign.", "binding_energy": "The 4 functionals span 0.79 eV (27% of r²SCAN+rVV10's value), and agree on the sign.", "top_over_the_free_atom": "The 4 functionals span 0.55 eV (5% of r²SCAN+rVV10's value), and agree on the sign."}, "rates": {"about": "log₁₀ of the passages a second of an atom at the upper landing, by Arrhenius's law with an assumed, and not calculated, attempt frequency of 10¹³ per second. It leaves out getting away on the far side, and the atom's leaving by easier ways.", "at_100_C": {"r²SCAN+rVV10": -181.4, "HSE06+rVV10": -183.9, "rev-vdW-DF2": -176.1, "RPBE": -177.6, "spread_in_decades": 7.8}, "at_400_C": {"r²SCAN+rVV10": -94.7, "HSE06+rVV10": -96.2, "rev-vdW-DF2": -91.8, "RPBE": -92.6, "spread_in_decades": 4.3}}, "landing_from_above": {"height_A": 2.82, "nearest_neighbours_A": {"C": [3.24, 3.24, 3.25, 3.25, 3.32, 3.4, 3.4]}, "guest_hirshfeld_moment_muB": 0.0, "guest_bader_charge_e": 0.89, "largest_move_of_a_sheet_atom_A": 0.03, "cell_moment_muB": {"r²SCAN+rVV10": 0.0, "HSE06+rVV10": 0.0, "rev-vdW-DF2": 0.0, "RPBE": 0.0}, "work_function_of_the_upper_face_eV": 3.27}, "top_of_the_path": {"height_A": -0.12, "nearest_neighbours_A": {"C": [2.24, 2.5, 2.57, 2.58, 2.67, 2.71, 2.95, 3.11, 3.15, 3.15, 3.39]}, "guest_hirshfeld_moment_muB": 0.15, "guest_bader_charge_e": 0.88, "sheet_bonds_opened": ["C–C from 1.52 to 3.52 Å", "C–C from 1.48 to 4.47 Å"], "largest_move_of_a_sheet_atom_A": 2.4, "cell_moment_muB": {"r²SCAN+rVV10": 1.0, "HSE06+rVV10": 1.0, "rev-vdW-DF2": 1.0, "RPBE": 1.0}, "work_function_of_the_upper_face_eV": 4.42, "energy_of_bending_the_sheet_alone_eV": 11.62}, "path": {"about": "From above to below, in r²SCAN+rVV10, without the finer mesh. Energies count from the landing from above, and the images' include the smearing's entropy.", "steps": [{"minimum_eV": 0.0, "height_A": 2.82, "nearest_neighbours_A": {"C": [3.24, 3.24, 3.25, 3.25, 3.32, 3.4, 3.4]}}, {"hop": "climbed", "top_eV": 14.3, "images_height_A": [2.82, 2.91, 2.84, 2.66, 2.26, -0.12, -2.55, -2.85, -2.82], "images_eV": [0.02, 0.07, 0.23, 5.3, 9.57, 14.3, 8.9, 1.04, 0.02], "images_cell_moment_muB": [0.0, 0.0, 0.0, 0.0, 1.0, 1.0, 1.0, 0.0, 0.0]}, {"minimum_eV": 0.0, "height_A": -2.82, "nearest_neighbours_A": {"C": [3.24, 3.24, 3.25, 3.25, 3.32, 3.4, 3.4]}}], "crosses_this_far_from_the_axis_A": 0.7, "higher_paths_tops_eV": [15.61, 15.99]}, "structures": {"about": "Cartesian positions in Å, from r²SCAN+rVV10, of the guest and of 24 of the sheet's atoms about its way.", "cell": [[14.728, 0.0, 0.0], [-7.364, 12.755, 0.0], [0.0, 0.0, 14.0]], "empty": ["C -1.27 3.60 0.00", "C -0.17 2.70 0.00", "C 2.36 -2.65 0.00", "C 3.62 -3.43 0.00", "C 2.42 -1.20 0.00", "C 2.42 1.20 0.00", "C 3.75 0.69 0.00", "C 1.12 3.37 0.00", "C 2.36 2.65 0.00", "C 3.75 -0.70 0.00", "C -3.47 0.72 0.00", "C -2.48 -2.90 0.00", "C -1.27 -3.59 0.00", "C -3.48 -0.72 0.00", "C -2.25 -1.50 0.00", "C -2.25 1.50 0.00", "C -2.48 2.90 0.00", "C 1.16 -4.84 0.00", "C -0.17 -2.70 0.00", "C 1.12 -3.37 0.00", "C 0.00 0.00 0.00", "C 1.49 0.00 0.00", "C -0.74 1.29 0.00", "C -0.74 -1.29 0.00"], "landing_from_above": ["Cs 0.86 -1.50 2.80", "C -1.27 3.59 0.00", "C -0.17 2.70 0.00", "C 2.36 -2.66 -0.02", "C 3.61 -3.43 -0.01", "C 2.42 -1.20 -0.03", "C 2.43 1.21 0.00", "C 3.75 0.70 0.01", "C 1.12 3.37 0.00", "C 2.36 2.65 0.00", "C 3.75 -0.69 0.00", "C -3.48 0.72 0.00", "C -2.48 -2.90 0.01", "C -1.28 -3.59 0.00", "C -3.48 -0.72 0.00", "C -2.26 -1.50 0.00", "C -2.26 1.50 0.00", "C -2.48 2.90 0.00", "C 1.16 -4.85 -0.01", "C -0.17 -2.69 -0.03", "C 1.12 -3.38 -0.02", "C 0.00 0.01 -0.03", "C 1.49 0.00 -0.02", "C -0.74 1.29 0.00", "C -0.75 -1.29 -0.02"], "top_of_the_path": ["Cs 0.33 -0.65 -0.37", "C -1.29 3.68 -0.10", "C -0.21 2.95 -0.54", "C 2.41 -2.81 0.48", "C 3.65 -3.53 0.39", "C 2.63 -1.48 0.14", "C 2.56 1.45 -1.12", "C 3.71 0.67 -0.68", "C 1.13 3.50 -0.51", "C 2.43 2.81 -0.67", "C 3.72 -0.74 -0.29", "C -3.43 0.68 -0.26", "C -2.52 -3.04 0.43", "C -1.34 -3.78 0.63", "C -3.44 -0.76 0.09", "C -2.31 -1.64 0.49", "C -2.27 1.59 -0.58", "C -2.48 2.93 -0.14", "C 1.15 -4.95 0.58", "C -0.26 -2.94 0.88", "C 1.09 -3.50 0.72", "C 0.18 1.36 -1.97", "C 1.42 1.12 -1.90", "C -0.84 1.69 -1.07", "C -1.00 -1.62 1.15"]}, "run_times": ["relaxation with r²SCAN+rVV10 in our DFT code (2 atoms): 4 s on 8 vCPUs (AMD EPYC).", "starting structures, relaxed by the learned potential PET-MAD-S 1.6 (70 atoms): 69 s on 4 vCPUs (AMD EPYC).", "r²SCAN+rVV10 relaxations in our DFT code, with searches for lower electronic states, 9 runs (70 to 71 atoms): 52 to 243 s each on 16 vCPUs (AMD EPYC, AMD EPYC 9755, Intel Xeon).", "a search for resting places and paths, by the learned potential PET-MAD-S 1.6 (71 atoms): 604 s on 8 vCPUs (AMD EPYC).", "r²SCAN+rVV10 climbing elastic band in our DFT code, with a search for lower electronic states at its top, 4 runs (71 atoms): 425 to 1,591 s each on 16 vCPUs (AMD EPYC, AMD EPYC 9755, Intel Xeon).", "single points in our DFT code, with searches for lower electronic states, by r²SCAN+rVV10, rev-vdW-DF2, RPBE, 4 runs (1 to 71 atoms): 42 to 660 s each on 16 vCPUs (AMD EPYC, Intel Xeon).", "HSE06+rVV10 single point in our DFT code, started from r²SCAN+rVV10's, with searches for lower electronic states, 2 runs (71 atoms): 28 to 35 s each on one H100.", "single points in our DFT code, with searches for lower electronic states, by r²SCAN+rVV10 (70 atoms): 108 s on 16 vCPUs (AMD EPYC).", "HSE06+rVV10 single point in our DFT code, started from r²SCAN+rVV10's, with searches for lower electronic states, 2 runs (1 to 70 atoms): 11 to 21 s each on one H200.", "r²SCAN+rVV10 relaxation of the solid metal in our DFT code (1 atoms): 24 s on 8 vCPUs (AMD EPYC)."]}